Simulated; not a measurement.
{"formula": "CaV4O6", "space_group": "P2_1/m", "property": "pair of antisites", "of": {"defect": "Ca and V on each other's sites", "charge": 0}, "method": {"name": "r²SCAN+U (U = 1 eV on V) supercell, relaxed in a fixed cell", "program": "dft", "known_error": "It wasn't checked against measurement; in our tests larger cells changed it by up to 0.52 eV, and may change it by more where the two atoms aren't neighbours or leave their sites."}, "notes": ["Only the neutral defect was calculated, though in a crystal with a gap a charged one may cost less.", "An element's sites are numbered in the order in which the structure lists them.", "The remaining notes are on the crystal's structure and ground state.", "In our tests on oxides, the gap in r²SCAN with a U missed measured ones by 0.5 eV on average, and was about as often too wide as too narrow.", "r²SCAN+U can choose the wrong magnetic order, or give one to a crystal that really has none.", "With a U, an order of the d orbitals can distort a crystal far more than it really does."], "values": {"energy_to_exchange_two_nearby_atoms_eV": null}, "structure": {"cell": {"a": 3.039, "b": 15.339, "c": 5.14, "beta": 106.02}, "sites": [["Ca", "2e", 0.1485, 0.25, 0.3141], ["V", "4f", 0.0978, 0.6344, 0.1856], ["V", "4f", 0.3774, 0.5425, 0.7165], ["O", "2a", 0, 0, 0], ["O", "2e", 0.8133, 0.25, 0.6637], ["O", "4f", 0.2633, 0.0825, 0.5481], ["O", "4f", 0.4629, 0.6551, 0.9112]], "relaxed_in": "r²SCAN+U (U = 1 eV on V)", "starting_structure": "a calculated one from the Materials Project"}, "ground_state": {"method": "r²SCAN+U", "program": "dft", "energy_above_hull_meV_per_atom": 17, "magnetic_order": "antiferromagnetic"}, "notes_on_the_results": {"notes": ["Its energy isn't settled. The crystal itself has a lower form, into which the defect lets it relax. With both atoms back on their own sites, the supercell of 132 atoms relaxes to 2 meV per atom under the crystal, or 0.23 eV in all. There V has moved furthest, by 0.05 Å, and to within 0.1 Å the space group is P2_1/c. It changes how the orbitals are filled over 5.1 Å away, so the supercell has left the crystal's state. In a supercell of 132 atoms that repeats every 9.1 Å, the calculation gave 1.10 eV for the exchange of Ca–V1 (3.43 Å). The swap is set against the supercell relaxed without it, which lies 0.23 eV under the undistorted crystal. The cell's net moment changed by 1.99 μB. A lone swap's energy in this crystal may be very different, so nothing here counts as a value. A learned potential (PET-OMat) finds the crystal itself ready to distort, as DFT does, so DFT started from the undistorted crystal. Other minima weren't looked for, and one may be lower.", "The remaining notes are on the crystal's structure and ground state.", "The crystal's relaxation began in space group Cmcm with 22 atoms in the primitive cell, and didn't keep that symmetry."]}, "run_times": {"this_property": ["The learned potential PET-OMat, relaxations of a supercell with an antisite pair (132 atoms, 5 defect positions): 45 s on 16 vCPUs (AMD EPYC).", "r²SCAN+U relaxation in a fixed cell, 6 runs (132 atoms, 8 k-points, spin-polarised): from 16 min (20 steps) to 26 min (46 steps) on 16 vCPUs (Intel Xeon), summing to 2.1 h.", "r²SCAN+U single point, 12 runs (132 atoms, spin-polarised): from 3.2 min (8 k-points) to 10 min (32 k-points) on 16 vCPUs (Intel Xeon), summing to 60 min.", "r²SCAN+U single point (44 atoms, 96 k-points, spin-polarised): 25 s on 16 vCPUs (AMD EPYC).", "r²SCAN+U single point (44 atoms, 24 k-points, spin-polarised): 45 s on 4 vCPUs (Intel Xeon Platinum 8488C).", "Together these used 51 vCPU-hours.", "Its runs, timed or not, include those on the perfect crystal."]}}